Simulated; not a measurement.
{"series": "Capture at the (+1/0) level of H_i in SiGe, ordered as zinc blende (the real alloy is random), alone and with a neighbouring defect", "what_changes": "the neighbour", "about": "These values are gathered from the members' own records, and the series may have further members that aren't given here. A pair of members is compared in the methods that have both. The methods disagree on it if two put it in opposite orders, each by more than any stated margin, and it's otherwise too close to tell if one is within that margin. Signs are counted likewise. A percentage is null where the mean size is within the margin. Agreement between methods doesn't show that they're right.", "quantities": [{"quantity": "the level above the valence band, in eV", "methods_and_checks": ["DFT, in supercells of 120 to 224 sites, with the screened hybrid HSE06, r²SCAN with 1/ε∞ of exact exchange (DD-r²SCAN), the middle-range hybrid HISS and plain r²SCAN. Each has its own band edges and its own curves, along the line between the two charges' minima. A small v is a vacancy. HSE06's levels passed their lab check, missing 55 measured ones, mostly in Si, Ge and GaN, by 0.13 eV on average (10% of the gap), while HISS's and r²SCAN's failed it. HSE06's differences within a host missed by 0.14 eV, nearly their own mean size, its only three in oxides were about 0.4 eV too shallow, and no gate oxide or silicon nitride was checked."], "members": [{"member": "H_i", "note": "0 is never the stable charge. Its own record has further notes.", "HSE06": 0.84, "DD-r²SCAN": 0.77, "HISS": 1.06, "r²SCAN": 0.57}, {"member": "v_Si–H_i", "note": "It's outside the gap in r²SCAN.", "HSE06": 0.1, "DD-r²SCAN": 0.07, "HISS": 0.24}, {"member": "C_Si–H_i", "note": "Its own record has further notes. It's outside the gap in r²SCAN. The search for starts, in HSE06 or r²SCAN, met a state well under its own lowest C_Si–H_i(+1), at this charge or another, in which the host had rearranged further or another defect had formed. That state wasn't taken as a start.", "r²SCAN": -0.04}]}, {"quantity": "the mean of the two charges' relaxation energies, in eV"}, {"quantity": "the classical barrier to capturing an electron, in eV, where the level is in the gap and the curves give one under 2.5", "methods_and_checks": ["DFT, in supercells of 120 to 224 sites, with the screened hybrid HSE06, r²SCAN with 1/ε∞ of exact exchange (DD-r²SCAN), the middle-range hybrid HISS and plain r²SCAN. Each has its own band edges and its own curves, along the line between the two charges' minima. A small v is a vacancy. These missed their lab check: half of 16 in HSE06 were 0.12 to 2.3 eV where the measured activation energy is under 0.09, so a high one doesn't show that the real capture is slow."], "members": [{"member": "H_i", "note": "0 is never the stable charge. Its own record has further notes. HSE06's, HISS's and r²SCAN's rest on an extended curve."}, {"member": "v_Si–H_i", "note": "HSE06's and HISS's rest on an extended curve."}, {"member": "C_Si–H_i", "note": "Its own record has further notes. HSE06's is not found, as the level stops moving."}]}, {"quantity": "the classical barrier to capturing a hole, in eV, where the level is in the gap and the curves give one under 2.5", "methods_and_checks": ["DFT, in supercells of 120 to 224 sites, with the screened hybrid HSE06, r²SCAN with 1/ε∞ of exact exchange (DD-r²SCAN), the middle-range hybrid HISS and plain r²SCAN. Each has its own band edges and its own curves, along the line between the two charges' minima. A small v is a vacancy. These missed their lab check: half of 16 in HSE06 were 0.12 to 2.3 eV where the measured activation energy is under 0.09, so a high one doesn't show that the real capture is slow."], "members": [{"member": "H_i", "note": "0 is never the stable charge. Its own record has further notes. HISS's rests on an extended curve."}, {"member": "v_Si–H_i", "HSE06": 0.0, "DD-r²SCAN": 0.0, "HISS": 0.01}, {"member": "C_Si–H_i", "note": "Its own record has further notes.", "HSE06": 0.0, "DD-r²SCAN": 0.0, "HISS": 0.02}]}]}